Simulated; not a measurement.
{"formula": "ScAl3Ge3", "space_group": "R-3", "property": "optical response and colour of a metal", "method": {"name": "r²SCAN", "program": "dft", "known_error": "In our tests on 21 metals, its reflectance near 633 nm missed the measured one by 4 percentage points in the median, but by 19 to 28 in copper, TiN and AuAl₂, and in an earlier test by 38 in VN."}, "notes": ["The spectrum is that of independent particles, without local fields or spin–orbit coupling. The free electrons' damping isn't calculated, but taken as 0.1 eV. The transitions between bands are smeared by 0.1 eV, and their lifetimes, which would smooth peaks and dips, are left out.", "A reflectance is a flat surface's at normal incidence, and the colour is that of its mirror reflection in daylight. They and ε are means over polarisations. The film is free-standing and has that mean ε, and the sunlight is AM1.5G. The sphere is far smaller than the wavelength, and a value for a range is a mean over photon energy.", "The lowest plasmon is taken as the first energy at which ε₁ rises through zero with an ε₂ under 2, or under 5 if that zero is sharp. The strongest peak of energy loss can lie far higher. Over 8 eV ε₁ often grazes zero, so the plasmon can be many eV wide, and another zero could have counted. Its energy hasn't been tested against measurement."], "values": {"unscreened_plasma_energy_of_free_electrons_eV": 2.14, "least_unscreened_plasma_energy_over_polarisations_eV": 1.87, "polarisation_of_plasmon_and_onset": "across c", "lowest_plasmon_eV": 15.75, "interband_onset_eV": null, "reflectance_percent": {"450 nm": 51, "550 nm": 49, "633 nm": 48, "650 nm": 48}, "permittivity_at_633_nm": {"ε1": 14, "ε2": 19}, "interband_ε2": {"0.5 eV": 4.1, "0.75 eV": 6.4, "1 eV": 12, "1.25 eV": 20, "1.5 eV": 19, "2 eV": 19, "3 eV": 22, "5 eV": 13}, "colour_CIELAB": {"L*": 75, "a*": 0, "b*": -2, "C*": 2}, "sunlight_absorbed_by_an_opaque_piece_percent": 52, "daylight_through_a_10_nm_film_percent": 21, "width_of_hyperbolic_range_eV": 0.0, "absorption_of_a_small_sphere_in_water_um2_per_um3": {"400 to 700 nm": 8.8, "700 to 1350 nm": 2.8}, "mean_interband_ε2_from_800_to_2500_nm": 13}, "structure": {"cell": {"a": 7.097, "c": 19.685}, "sites": [["Sc", "6c", 0, 0, 0.1664], ["Al", "18f", 0.0007, 0.3375, 0.2875], ["Ge", "18f", -0.001, 0.3311, 0.755]], "relaxed_in": "r²SCAN", "starting_structure": "a guess, made by putting other elements into another crystal's structure, and relaxing or resizing it with learned potentials"}, "ground_state": {"method": "r²SCAN", "program": "dft", "energy_above_hull_meV_per_atom": 0, "magnetic_order": "none"}, "notes_on_the_results": {"notes": ["The free electrons' plasma energy is 2.14 eV (2.3 across c and 1.9 along c). The plasmon is given for light polarised across c, where the crystal conducts best. That polarisation's ε₁ first rises through zero at 0.52 eV, but with an ε₂ of 6.4 that is too damped to count as a plasmon. The lowest zero that is sharp, or has little loss, is the plasmon at 15.75 eV.", "Up to 8 eV, the mean ε₂ of the transitions between bands has a local peak of 22 at 3.0 eV. For light polarised across c, the ε₂ of the transitions between bands is already over 1 at 0.3 eV, the lowest energy that is looked at, so no onset is given. A clear window, in which it stays under 1 just above the plasmon, is looked for only where the plasmon lies under 5 eV.", "At 633 nm, depending on the polarisation, it reflects 46% across c and 53% along c, a contrast of 7 points.", "Between 0.5 and 5 eV, a small sphere of it in water absorbs with its most prominent peak at 0.51 eV, where its cross-section for each volume is 4.8 μm² per μm³ and ε is −1.1 + 7.0i for the polarisation that absorbs most. By 5 eV that cross-section has risen further, to 41. The sphere's plasmon needs ε₁ near −3.5 and a small ε₂.", "From 3.78 eV to 4.03 eV, ε₁ is negative for one polarisation and positive for another, and that is the widest of several such stretches. But to count as hyperbolic it has to be larger in size than ε₂ in both, and no such range is 0.05 eV wide. Within that stretch it comes nearest at 3.95 eV, where ε is 1.1 + 19i across c and −1.0 + 17i along c."]}, "run_times": {"this_property": ["r²SCAN single point with independent-particle optics (14 atoms, 6×6×6 k-mesh, 155 bands, k·p interpolation between the k-points): 39 s on 16 vCPUs (AMD EPYC)."]}}